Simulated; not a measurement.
{"formula": "Ti3O5F", "space_group": "P-1", "property": "band gap", "method": {"name": "HSE06, without phonons or spin–orbit coupling", "program": "dft", "known_error": "In our tests on seven magnetic oxides of Ti or V, HSE06's gap was 0.9 to 2.2 eV wider than the measured one."}, "notes": ["The least direct gap is taken within one spin.", "HSE06's band edges were sought on its k-mesh, at points where the ground state's bands lie at or near their edges, and where its own levels pointed to a narrower gap. So a place that symmetry doesn't fix is usually taken from those bands, and is only rough.", "HSE06 can hold up moments and open a false gap in a compound that is really a metal, as many with one d electron or a mixed valence are.", "Coordinates of k are in the reciprocal axes of the conventional cell.", "The remaining notes are on the crystal's structure and ground state.", "The crystal's structure is within 0.1 Å of space group C2/m.", "r²SCAN+U can choose the wrong magnetic order, or give one to a crystal that really has none.", "A U can give moments to a compound with one d electron that really has none, as it does the metal SrVO₃, and VO₂, whose ions really pair.", "With a U, an order of the d orbitals can distort a crystal far more than it really does."], "caution": "The crystal's structure or ground state is in some doubt; see the notes after the results.", "values": {"band_gap_eV": 1.51, "gap_type": "indirect", "valence_top_at": "zone-boundary point k = (0, 0.5, 0.5)", "conduction_bottom_at": "near k = (0.56, 0.3, −0.03)", "least_direct_gap_eV": 1.63, "least_direct_gap_at": "zone-boundary point k = (0, 0.5, 0.5)", "sizes_of_the_largest_moments_within_atomic_spheres_μB": {"Ti": 0.7}}, "structure": {"cell": {"a": 5.543, "b": 5.564, "c": 7.338, "alpha": 71.07, "beta": 70.71, "gamma": 70.85}, "sites": [["Ti", "1a", 0, 0, 0], ["Ti", "1b", 0, 0, 0.5], ["Ti", "2i", 0.3256, 0.329, 0.1569], ["Ti", "2i", 0.3528, 0.3539, 0.6772], ["O", "2i", 0.0266, 0.6246, 0.677], ["O", "2i", 0.2437, 0.2372, 0.9602], ["O", "2i", 0.3029, 0.6944, 0.0007], ["O", "2i", 0.3641, 0.9751, 0.3276], ["O", "2i", 0.435, 0.4325, 0.3747], ["F", "2i", 0.1135, 0.1072, 0.6953]], "relaxed_in": "r²SCAN+U (U = 1.4 eV on Ti)", "starting_structure": "a calculated one from the Alexandria database"}, "ground_state": {"method": "r²SCAN+U", "program": "dft", "energy_above_hull_meV_per_atom": 20, "band_gap_eV": 0.72, "magnetic_order": "ferromagnetic", "kind_of_order_is_decided_in_this_method": false}, "notes_on_the_results": {"notes": ["Both edges belong to the majority spin.", "The remaining notes are on the crystal's structure and ground state.", "The crystal's relaxation began in space group C2/m with 18 atoms in the primitive cell, and didn't keep that symmetry.", "The crystal lies 20 meV per atom above another structure of this formula, one built by analogy with a form of V₃O₅F, in space group Pmn2_1.", "The magnetic order is undecided, since the lowest states are too close to rank with confidence.", "The gap depends on the order: in r²SCAN+U and on the same k-points, another state, with opposed spins and no net moment, has a gap that is 0.15 eV wider."]}, "run_times": {"this_property": ["HSE06 single point with band energies (18 atoms, 48 k-points, bands at 5 k-points, spin-polarised): 83 s on 16 vCPUs (AMD EPYC)."]}}